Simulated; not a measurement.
{"molecule": "MoBr(CO)", "what": "How bromo(carbonyl)molybdenum ionises, takes up an electron and breaks into ions, in the gas", "formula": "CBrMoO", "ligands": {"CO": "carbonyl"}, "about": "Each species is calculated as one molecule in vacuum, in its lowest form found. Molecules are chosen to fill series, and some have never been made.", "series": ["The ions of MBr(CO), in the gas", "The ions of Mo(CO)X, in the gas", "The ions of MoBrₙ(CO), in the gas", "The ions of MoBr(CO)ₙ, in the gas", "Ions by the loss of Br from MBr(CO), in the gas", "Ions by the loss of X from Mo(CO)X, in the gas", "Ions by the loss of Br from MoBr(CO)ₙ, in the gas", "Ions by the loss of CO from MBr(CO), in the gas", "Ions by the loss of CO from Mo(CO)X, in the gas", "Ions by the loss of CO from MoBrₙ(CO), in the gas", "Ions by the loss of CO from MoBr(CO)ₙ, in the gas"], "method": {"program": "PySCF 2.15.1, with density fitting. Our own code converges most of its orbitals, by direct minimisation, moves the atoms, and does some of its sums in a faster order.", "structures": "Relaxed in ωB97X-D3(BJ) and def2-TZVP (def2-SVP on C and H past 12 atoms), with core potentials beyond Kr, and with diffuse s and p functions for an anion. Differences of its forces gave the harmonic vibrations. Hirshfeld's charges and spins rest on spherical, spin-restricted Hartree–Fock atoms in their ground configurations, with fractional fillings.", "search": "A neutral's shapes, conformers and spins were searched with the learned potential OrbMol-v2, and then with DFT. Each ion was relaxed in its likely spins, first in def2-SVP, from the neutral's structure, from forms that the potential proposed and, with up to 8 atoms, from stretched and bent ones. It's the lowest form that any start reached, even if its bonds changed. Other isomers weren't searched for, and may lie lower.", "energies": "Differences of single points on those structures, with all electrons and scalar relativity (X2C), in x2c-TZVPPall with diffuse s, p and d functions (on H, x2c-TZVPall with a diffuse s). Each electronic state is the lowest found in ωB97X-D3(BJ), and the other methods start from it. Open shells are unrestricted, and so is a singlet where that was found to lower it. The main method is ωB97M-V, whose VV10 term is added after convergence, and B2GP-PLYP is a double hybrid. Each species has the spin that is lowest in ωB97M-V, unless all three other functionals put another lower. PBE0, and r²SCAN more so, tend to spread a hole or an extra electron too widely, which makes such ions too stable. An anion counts only if it holds its electron, in ωB97M-V and at its own structure, since the energy of one that doesn't depends on the basis.", "CCSD(T)": "On BHandHLYP's determinant of the same state, in x2c-QZVPPall with diffuse s to f functions (on H, x2c-TZVPPall with diffuse s and p). The empty orbitals are cut to the natural ones with fillings over about 10⁻⁴, and MP2 adds the rest. The valence is correlated, with the outer core of groups 1 to 12 and the filled d shell of groups 13 and 14. It isn't extrapolated to a complete basis.", "shared_terms": "Every method's value includes the same spin–orbit shift, from two-component X2C with Boettger's screening, in a split-valence basis, with 30% exact and 70% non-collinear Slater exchange, whose spin part is scaled where a transition metal's spin would otherwise change. In tests that scaling itself lowered a state by up to 0.14 eV (2% of an ionisation energy), and which states had it isn't recorded. The shift can also miss much of a degenerate level's lowering, which matters most in small radicals of heavy metals. Adiabatic values and thresholds are for 0 K, with the same unscaled zero-point energies. Vertical ones have none. An affinity is positive where the anion lies below the neutral.", "neutrals_whose_search_was_refined_in_PBE0-D3(BJ)_in_dft": ["MoBr", "CO"]}, "checks_against_measurements": ["On 24 measured vertical ionisation energies of transition metals' compounds (d⁰ and d¹⁰ halides and oxides, metallocenes and two carbonyls), ωB97M-V is off by a mean of 0.22 eV (2.3%), which passes the limit of 5% that was set beforehand, as do its trends. It had no case like this one, so this counts as unchecked.", "On 23 measured adiabatic ionisation energies of transition metals' compounds (small oxides, carbonyls, Cp compounds and three monofluorides), ωB97M-V is off by a mean of 0.22 eV (2.9%), which passes the limit of 5% that was set beforehand, as do its trends. It had no case like this one, so this counts as unchecked.", "On 36 measured adiabatic electron affinities of transition metals' compounds (mostly oxides and carbonyls, with only two halides), ωB97M-V is off by a mean of 0.20 eV (9.8%), which passes the limit of 12% that was set beforehand, as do its trends. It had no case like this one, so this counts as unchecked.", "On 14 measured vertical detachment energies (two thirds of them of metal halides' closed-shell anions), ωB97M-V is off by a mean of 0.13 eV (2.7%), but that is too few to judge. It gave no value for 1 more. Its mean signed error is -2.0%, and its largest is 0.22 eV. Its differences between related molecules are 17% off, and 5 of the 5 that are clearly not zero have the right sign. The other methods' mean errors are PBE0-D3(BJ) 11.1% on 14, r²SCAN-D4 15.0% on 14, B2GP-PLYP-D3(BJ) 5.4% on 14, CCSD(T) 1.2% on 14.", "On 16 measured thresholds of dissociative ionisation (of halomethanes, three hydrides and three carbonyls), ωB97M-V is off by a mean of 0.25 eV (2.1%), which passes the limit of 3% that was set beforehand, as do its trends. It had no case like this one, so this counts as unchecked.", "Vertical affinities and the other thresholds have no check of their own."], "check_of_the_search": "120 of these molecules, of up to 25 atoms, were drawn at random and calculated again from other starts, with twice the search. Of 63 main-group ones, 59 kept their ionisation energies and adiabatic affinity within 0.05 eV (about 0.5% of an ionisation energy), and in 1 a value changed by over 0.2 eV or only one search found the ion. Of 57 with a transition metal, 54 kept their ionisation energies and adiabatic affinity within 0.05 eV (about 0.5% of an ionisation energy), and in none a value changed by over 0.2 eV or only one search found the ion.", "check_in_a_second_code": "Psi4 1.11 repeated ωB97M-V's single points for 56 small molecules drawn at random, from its own first guess and with no search for the electronic state. Of 99 adiabatic ionisation energies and affinities, 88 agree within 0.02 eV (about 0.2% of an ionisation energy, or 1% of an affinity), and 9 differ by over 0.1 eV. In 8 of those Psi4's total energies are the higher, as they would be if it stopped in a higher state. The median difference is 0.3 meV. ", "doubts": ["Some of these results are doubtful; see the notes after them."], "ionisation": {"vertical_ionisation_energy": {"eV": {"ωB97M-V": 8.25, "PBE0-D3(BJ)": 8.4, "r²SCAN-D4": 8.54, "B2GP-PLYP-D3(BJ)": 8.32, "CCSD(T)": 8.41}, "agreement": "They agree on its sign, and span 0.29 eV (4% of ωB97M-V's).", "of_which_eV": {"spin–orbit": -0.11}}, "adiabatic_ionisation_energy": {"eV": {"ωB97M-V": 7.89, "PBE0-D3(BJ)": 8.0, "r²SCAN-D4": 8.08, "B2GP-PLYP-D3(BJ)": 7.9, "CCSD(T)": 7.99}, "agreement": "They agree on its sign, and span 0.19 eV (2% of ωB97M-V's).", "of_which_eV": {"zero-point": 0.0, "spin–orbit": -0.01}}, "the_ion's_relaxation_from_the_neutral's_structure_in_ωB97M-V_eV": -0.47, "the_orbital_that_is_emptied_in_ωB97M-V": {"percent_on": {"Mo 4d": 52, "Mo 5s": 38, "Br 4p": 5}, "rms_radius_Å": 1.6, "without_that_electron_it_is_a": "quintet"}}, "attachment": {"vertical_electron_affinity": {"eV": {"ωB97M-V": 1.11, "PBE0-D3(BJ)": 1.22, "r²SCAN-D4": 1.23, "B2GP-PLYP-D3(BJ)": 1.05, "CCSD(T)": 1.21}, "agreement": "They agree on its sign, and span 0.18 eV (16% of ωB97M-V's).", "of_which_eV": {"spin–orbit": 0.0}}, "adiabatic_electron_affinity": {"eV": {"ωB97M-V": 1.39, "PBE0-D3(BJ)": 1.53, "r²SCAN-D4": 1.57, "B2GP-PLYP-D3(BJ)": 1.4, "CCSD(T)": 1.56}, "agreement": "They agree on its sign, and span 0.18 eV (13% of ωB97M-V's).", "of_which_eV": {"zero-point": 0.01, "spin–orbit": 0.0}}, "anion's_vertical_detachment_energy": {"eV": {"ωB97M-V": 1.73, "PBE0-D3(BJ)": 1.84, "r²SCAN-D4": 1.83, "B2GP-PLYP-D3(BJ)": 1.7, "CCSD(T)": 1.86}, "agreement": "They agree on its sign, and span 0.16 eV (9% of ωB97M-V's).", "of_which_eV": {"spin–orbit": 0.0}}, "the_ion's_relaxation_from_the_neutral's_structure_in_ωB97M-V_eV": -0.27, "the_extra_electron's_orbital_in_the_relaxed_anion_in_ωB97M-V": {"percent_on": {"Mo 4d": 46, "C 2p": 29, "O 2p": 19}, "rms_radius_Å": 1.7, "without_that_electron_it_is_a": "sextet"}}, "breaking": {"a_threshold_is": "The least energy that an electron has to bring, for two parts at rest in their lowest forms. An ion can appear later than that, since no barrier or rate of breaking is calculated, and attachment happens only at the molecule's resonances, which aren't calculated either. A negative threshold means that the step gives out energy. To break a bond into neutrals or an ion pair, an electron usually has to excite the molecule first, which can take several eV more than the energy given. Only the breaks that are listed were calculated, and another, such as one within a ligand or the loss of H2 or HX, may need less.", "breaks": [{"parts": [{"species": "Mo(CO)", "name": "carbonylmolybdenum", "spins": {"Mo(CO)": "quintet", "Mo(CO)⁺": "sextet", "Mo(CO)⁻": "quartet"}, "in_ωB97M-V_eV": {"adiabatic ionisation energy": 6.13, "adiabatic electron affinity": 0.87}}, {"species": "Br", "name": "bromine atom", "spins": {"Br": "doublet", "Br⁺": "triplet", "Br⁻": "singlet"}, "in_ωB97M-V_eV": {"adiabatic ionisation energy": 11.71, "adiabatic electron affinity": 3.23}}], "thresholds": [{"bond dissociation energy at 0 K": "MoBr(CO) → Mo(CO) + Br", "eV": {"ωB97M-V": 4.23, "PBE0-D3(BJ)": 4.17, "r²SCAN-D4": 4.22, "B2GP-PLYP-D3(BJ)": 4.33, "CCSD(T)": 4.23}, "agreement": "They agree on its sign, and span 0.16 eV (4% of ωB97M-V's).", "of_which_eV": {"zero-point": -0.03, "spin–orbit": -0.15}}, {"dissociative ionisation": "e⁻ + MoBr(CO) → Mo(CO)⁺ + Br + 2 e⁻", "eV": {"ωB97M-V": 10.36, "PBE0-D3(BJ)": 10.64, "r²SCAN-D4": 10.86, "B2GP-PLYP-D3(BJ)": 10.54, "CCSD(T)": 10.52}, "agreement": "They agree on its sign, and span 0.50 eV (5% of ωB97M-V's).", "of_which_eV": {"zero-point": -0.03, "spin–orbit": -0.15}, "dissociation_energy_of_MoBr(CO)⁺_into_these_in_ωB97M-V_eV": 2.47}, {"dissociative ionisation": "e⁻ + MoBr(CO) → Mo(CO) + Br⁺ + 2 e⁻", "eV": {"ωB97M-V": 15.94, "PBE0-D3(BJ)": 15.92, "r²SCAN-D4": 16.03, "B2GP-PLYP-D3(BJ)": 16.0, "CCSD(T)": 15.91}, "agreement": "They agree on its sign, and span 0.12 eV (1% of ωB97M-V's).", "of_which_eV": {"zero-point": -0.03, "spin–orbit": -0.21}, "dissociation_energy_of_MoBr(CO)⁺_into_these_in_ωB97M-V_eV": 8.06}, {"dissociative attachment": "e⁻ + MoBr(CO) → Mo(CO)⁻ + Br", "eV": {"ωB97M-V": 3.36, "PBE0-D3(BJ)": 3.43, "r²SCAN-D4": 3.46, "B2GP-PLYP-D3(BJ)": 3.55, "CCSD(T)": 3.2}, "agreement": "They agree on its sign, and span 0.35 eV (10% of ωB97M-V's).", "of_which_eV": {"zero-point": -0.03, "spin–orbit": -0.16}, "dissociation_energy_of_MoBr(CO)⁻_into_these_in_ωB97M-V_eV": 4.75}, {"dissociative attachment": "e⁻ + MoBr(CO) → Mo(CO) + Br⁻", "eV": {"ωB97M-V": 1.0, "PBE0-D3(BJ)": 0.91, "r²SCAN-D4": 0.89, "B2GP-PLYP-D3(BJ)": 1.09, "CCSD(T)": 0.97}, "agreement": "They agree on its sign, and span 0.20 eV (20% of ωB97M-V's).", "of_which_eV": {"zero-point": -0.03, "spin–orbit": 0.0}, "dissociation_energy_of_MoBr(CO)⁻_into_these_in_ωB97M-V_eV": 2.39}, {"ion pair": "e⁻ + MoBr(CO) → Mo(CO)⁺ + Br⁻ + e⁻", "eV": {"ωB97M-V": 7.13, "PBE0-D3(BJ)": 7.38, "r²SCAN-D4": 7.53, "B2GP-PLYP-D3(BJ)": 7.31, "CCSD(T)": 7.26}, "agreement": "They agree on its sign, and span 0.40 eV (6% of ωB97M-V's).", "of_which_eV": {"zero-point": -0.03, "spin–orbit": 0.01}}]}, {"parts": [{"species": "MoBr", "name": "molybdenum monobromide", "spins": {"MoBr": "sextet", "MoBr⁺": "quintet", "MoBr⁻": "septet"}, "in_ωB97M-V_eV": {"adiabatic ionisation energy": 7.95, "adiabatic electron affinity": 1.24}}, {"species": "CO", "name": "carbon monoxide", "spins": {"CO": "singlet", "CO⁺": "doublet"}, "in_ωB97M-V_eV": {"adiabatic ionisation energy": 14.21}, "notes": ["No form of CO⁻ was found that holds its electron and lies less than 1 eV above CO, in ωB97X-D3(BJ) and without zero-point energy."]}], "thresholds": [{"bond dissociation energy at 0 K": "MoBr(CO) → MoBr + CO", "eV": {"ωB97M-V": 1.3, "PBE0-D3(BJ)": 1.54, "r²SCAN-D4": 1.65, "B2GP-PLYP-D3(BJ)": 1.44, "CCSD(T)": 1.38}, "agreement": "They agree on its sign, and span 0.35 eV (27% of ωB97M-V's).", "of_which_eV": {"zero-point": -0.07, "spin–orbit": 0.0}}, {"dissociative ionisation": "e⁻ + MoBr(CO) → MoBr⁺ + CO + 2 e⁻", "eV": {"ωB97M-V": 9.26, "PBE0-D3(BJ)": 9.63, "r²SCAN-D4": 9.88, "B2GP-PLYP-D3(BJ)": 9.43, "CCSD(T)": 9.48}, "agreement": "They agree on its sign, and span 0.62 eV (7% of ωB97M-V's).", "of_which_eV": {"zero-point": -0.06, "spin–orbit": -0.1}, "dissociation_energy_of_MoBr(CO)⁺_into_these_in_ωB97M-V_eV": 1.37}, {"dissociative ionisation": "e⁻ + MoBr(CO) → MoBr + CO⁺ + 2 e⁻", "eV": {"ωB97M-V": 15.52, "PBE0-D3(BJ)": 15.52, "r²SCAN-D4": 15.48, "B2GP-PLYP-D3(BJ)": 15.47, "CCSD(T)": 15.38}, "agreement": "They agree on its sign, and span 0.14 eV (1% of ωB97M-V's).", "of_which_eV": {"zero-point": -0.06, "spin–orbit": 0.0}, "dissociation_energy_of_MoBr(CO)⁺_into_these_in_ωB97M-V_eV": 7.63}, {"dissociative attachment": "e⁻ + MoBr(CO) → MoBr⁻ + CO", "eV": {"ωB97M-V": 0.06, "PBE0-D3(BJ)": 0.28, "r²SCAN-D4": 0.34, "B2GP-PLYP-D3(BJ)": 0.25, "CCSD(T)": 0.02}, "agreement": "They leave its sign open, as one is within 0.05 eV of zero, and span 0.32 eV (533% of ωB97M-V's).", "of_which_eV": {"zero-point": -0.07, "spin–orbit": 0.0}, "dissociation_energy_of_MoBr(CO)⁻_into_these_in_ωB97M-V_eV": 1.45}, {"ion pair": "e⁻ + MoBr(CO) → MoBr⁻ + CO⁺ + e⁻", "eV": {"ωB97M-V": 14.28, "PBE0-D3(BJ)": 14.26, "r²SCAN-D4": 14.17, "B2GP-PLYP-D3(BJ)": 14.27, "CCSD(T)": 14.02}, "agreement": "They agree on its sign, and span 0.26 eV (2% of ωB97M-V's).", "of_which_eV": {"zero-point": -0.07, "spin–orbit": 0.0}}]}], "notes": ["In ωB97M-V the lowest dissociative ionisation here is e⁻ + MoBr(CO) → MoBr⁺ + CO + 2 e⁻, at 9.26 eV. It's the lowest in the other methods too.", "In ωB97M-V the lowest dissociative attachment here is e⁻ + MoBr(CO) → MoBr⁻ + CO, at 0.06 eV. It's the lowest in the other methods too."]}, "structures": [{"species": "MoBr(CO)", "spin": "sextet", "⟨S²⟩_in_ωB97M-V": 8.76, "spins_relaxed": ["doublet", "quartet", "sextet"], "starts_relaxed": {"by the learned potential": 102, "by DFT": 16}, "in_ωB97X-D3(BJ)": {"parts": [{"part": "Mo", "count": 1, "Hirshfeld_charge_e": 0.34, "Hirshfeld_spin": 4.39}, {"part": "Br", "count": 1, "distances_Å": {"Mo–Br": 2.456}, "Hirshfeld_charge_e": -0.31, "Hirshfeld_spin": 0.14}, {"part": "CO", "count": 1, "distances_Å": {"Mo–C": 2.107}, "Hirshfeld_charge_e": -0.03, "Hirshfeld_spin": 0.48}], "angles_degrees": {"Br–Mo–C": [180]}, "zero_point_energy_eV": 0.223, "harmonic_wavenumbers_cm⁻¹": "53 54 255 349 350 388 2141", "atoms_Å": "Mo 0.000 0.000 0.000; Br 1.578 -1.630 0.941; C -1.356 1.399 -0.803; O -2.086 2.152 -1.236"}}, {"species": "MoBr(CO)⁺", "spin": "quintet", "⟨S²⟩_in_ωB97M-V": 6.02, "spins_relaxed": ["singlet", "triplet", "quintet", "septet"], "starts_relaxed": {"by the learned potential": 46, "by DFT": 13}, "in_ωB97X-D3(BJ)": {"parts": [{"part": "Mo", "count": 1, "Hirshfeld_charge_e": 0.81, "Hirshfeld_spin": 3.57}, {"part": "Br", "count": 1, "distances_Å": {"Mo–Br": 2.348}, "Hirshfeld_charge_e": -0.04, "Hirshfeld_spin": 0.22}, {"part": "CO", "count": 1, "distances_Å": {"Mo–C": 2.134}, "Hirshfeld_charge_e": 0.22, "Hirshfeld_spin": 0.21}], "angles_degrees": {"Br–Mo–C": [95]}, "zero_point_energy_eV": 0.226, "harmonic_wavenumbers_cm⁻¹": "56 300 319 334 342 2301", "atoms_Å": "Mo 0.000 0.000 0.000; Br 2.071 0.187 1.090; C -0.229 2.097 -0.325; O -0.285 3.204 -0.461"}}, {"species": "MoBr(CO)⁻", "spin": "quintet", "⟨S²⟩_in_ωB97M-V": 6.12, "spins_relaxed": ["singlet", "triplet", "quintet", "septet"], "starts_relaxed": {"by the learned potential": 56, "by DFT": 14}, "in_ωB97X-D3(BJ)": {"parts": [{"part": "Mo", "count": 1, "Hirshfeld_charge_e": -0.01, "Hirshfeld_spin": 3.83}, {"part": "Br", "count": 1, "distances_Å": {"Mo–Br": 2.586}, "Hirshfeld_charge_e": -0.5, "Hirshfeld_spin": 0.09}, {"part": "CO", "count": 1, "distances_Å": {"Mo–C": 1.954}, "Hirshfeld_charge_e": -0.49, "Hirshfeld_spin": 0.08}], "angles_degrees": {"Br–Mo–C": [180]}, "zero_point_energy_eV": 0.211, "harmonic_wavenumbers_cm⁻¹": "42 45 205 389 399 466 1858", "atoms_Å": "Mo 0.000 0.000 0.000; Br 1.650 -1.773 0.907; C -1.250 1.337 -0.684; O -2.008 2.145 -1.098"}}], "notes_on_the_results": {"doubts": ["The methods disagree on the spin of Mo(CO)⁻: the doublet is lower in B2GP-PLYP-D3(BJ), by up to 0.11 eV. The relaxed Mo(CO)⁻ is taken as the quartet in every method.", "In ωB97M-V, Mo(CO)⁻ is a mixture of spins (⟨S²⟩ is 4.20, against 3.75 for a pure quartet), and no energy is corrected for that.", "In the reference determinant of B2GP-PLYP-D3(BJ), MoBr(CO)⁻ at the neutral's structure is a mixture of spins (⟨S²⟩ is 6.53, against 6.00 for a pure quintet), which makes B2GP-PLYP-D3(BJ) less sure."]}, "run_times": ["search over shapes, conformers and spins, with the learned potential OrbMol-v2, 2 runs (3 to 4 atoms): 14 to 36 s each on 4 vCPUs (Intel Xeon).", "ωB97X-D3(BJ) relaxations of a neutral species, with its vibrations, and its single points in four functionals and with spin–orbit coupling, and its ions at that structure, its Hartree–Fock orbitals and its dipole in small fields, in PySCF, 5 runs (1 to 4 atoms): 18 to 1,312 s each on 4 vCPUs (AMD EPYC).", "CCSD(T) in a quadruple-zeta basis, in PySCF, 12 runs (2 to 4 atoms): 93 to 1,025 s each on 8 vCPUs (AMD EPYC, Intel Xeon).", "search over the ions' shapes, conformers and spins, with the learned potential OrbMol-v2, 2 runs (3 to 4 atoms): 23 to 37 s each on 4 vCPUs (AMD EPYC).", "ωB97X-D3(BJ) relaxations of a cation, with its vibrations, and its single points in four functionals and with spin–orbit coupling, in PySCF, 5 runs (1 to 4 atoms): 17 to 960 s each on 4 vCPUs (AMD EPYC).", "ωB97X-D3(BJ) relaxations of an anion, with its vibrations, and its single points in four functionals and with spin–orbit coupling, in PySCF, 4 runs (1 to 4 atoms): 22 to 1,324 s each on 4 vCPUs (AMD EPYC).", "CCSD(T) in a quadruple-zeta basis, in PySCF, 5 runs (1 to 2 atoms): 7 to 16 s each on 4 vCPUs (AMD EPYC).", "ωB97X-D3(BJ) relaxations of an anion, in PySCF (2 atoms): 14 s on 4 vCPUs (AMD EPYC)."]}